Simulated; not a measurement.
{"formula": "CuMoTeO6", "space_group": "P-42_1m", "property": "band gap", "method": {"name": "HSE06, without phonons or spin–orbit coupling, but for the values that name the coupling", "program": "dft", "known_error": "In our tests on nine magnetic oxides of copper, HSE06's gap was always wider than the measured one, by 1.4 eV on average."}, "notes": ["The least direct gap is taken within one spin.", "Excitations within a partly filled d shell can absorb light far below this gap.", "That is with the moments along c, and is only an estimate, since a magnet's band edges may be other states in the two methods.", "The remaining notes are on the crystal's structure and ground state.", "r²SCAN binds monovalent Cu in oxides too weakly against divalent Cu and the metal, by about 0.1 eV for each Cu atom in our test against measurement. So it makes Cu₂O unstable against CuO and Cu, though the real one is stable.", "r²SCAN+rVV10 can choose the wrong magnetic order, or give one to a crystal that really has none."], "caution": "The crystal's structure or ground state is in some doubt; see the notes after the results.", "structure": {"cell": {"a": 5.132, "c": 8.762}, "sites": [["Cu", "2a", 0, 0, 0], ["Mo", "2c", 0, 0.5, 0.3166], ["Te", "2c", 0, 0.5, 0.7584], ["O", "4e", 0.191, 0.691, 0.4317], ["O", "4e", 0.2827, 0.7827, 0.792], ["O", "4e", 0.3032, 0.8032, 0.0948]], "relaxed_in": "r²SCAN+rVV10", "starting_structure": "a calculated one from the Open Quantum Materials Database"}, "values": {"band_gap_eV": 2.82, "gap_type": "indirect", "valence_top_at": "A", "conduction_bottom_at": "M", "least_direct_gap_eV": 2.87, "least_direct_gap_at": "A", "band_gap_with_spin_orbit_eV": 2.78, "sizes_of_the_largest_moments_within_atomic_spheres_μB": {"Cu": 0.81}}, "ground_state": {"method": "r²SCAN+rVV10", "program": "dft", "energy_above_hull_meV_per_atom": 64, "band_gap_eV": 0.67, "band_gap_with_spin_orbit_eV": 0.63, "magnetic_order": "ferromagnetic", "kind_of_order_is_decided_in_this_method": false}, "notes_on_the_results": {"notes": ["Both edges belong to the minority spin.", "The gap with spin–orbit coupling is HSE06's, less the 0.04 eV that the coupling takes from the gap in r²SCAN+rVV10 on this structure.", "The remaining notes are on the crystal's structure and ground state.", "The magnetic order is undecided, since the lowest states are too close to rank with confidence."]}, "run_times": {"this_property": ["HSE06 single point with band energies (18 atoms, 32 k-points, bands at 1 k-point, spin-polarised): 45 s on 16 vCPUs (AMD EPYC)."]}}